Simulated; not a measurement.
{"formula": "HfCoSb", "space_group": "F-43m", "property": "doping limits", "method": {"name": "r²SCAN supercells of the charged native defects, at one k-point, corrected for their size, and set against HSE06's band edges", "program": "VASP 6.6.1, with our DFT code for the band edges and the permittivity, and pydefect 0.10.1 for the correction", "known_error": "Where two crystals' limits differed by 0.75 eV or more, the one with the lower value had reached the higher measured carrier density in 26 of 26 p-type pairs, mostly against three oxides, and 36 of 47 n-type ones, and in wide gaps the limits can be too hopeful by 0.7 eV or more."}, "notes": ["A limit is the Fermi level at which the first of these native defects costs nothing, and says nothing of whether a dopant dissolves or is shallow.", "The remaining notes are on the crystal's structure and ground state.", "The gap in r²SCAN is typically 20 to 30% too narrow, by our tests."], "values": {"host_band_gap_eV": 1.48, "p_type_limit_above_valence_band_eV": -0.25, "n_type_limit_below_conduction_band_eV": -0.41, "growth_for_these_limits": "the best for each doping"}, "structure": {"cell": {"a": 6.028}, "sites": [["Hf", "4a", 0, 0, 0], ["Co", "4c", 0.25, 0.25, 0.25], ["Sb", "4b", 0.5, 0.5, 0.5]], "relaxed_in": "r²SCAN", "starting_structure": "a calculated one from the Open Quantum Materials Database"}, "ground_state": {"method": "r²SCAN", "program": "our DFT code", "energy_above_hull_meV_per_atom": 0, "magnetic_order": "none"}, "notes_on_the_results": {"notes": ["The limits are from vacancies of Hf, Co and Sb; interstitial Hf, Co and Sb; the antisites Hf on Co, Hf on Sb, Co on Hf, Co on Sb, Sb on Hf and Sb on Co. Net charges are in brackets, with any spin. The elements' usual charges are no guide here, so each is taken with its electrons paired at growing charges of both signs, up to one that is too great for it, and beyond 4 only as far as its ions' full charges lead. Unpaired electrons are tried where one of those states has a level for them. A listed state needn't be the defect's stable one anywhere in the gap, and at a high charge may include carriers that the host traps beside it. High spins are tried on an added Co atom, but seldom on those around a defect. A defect that rebuilds its bonds in a way that wasn't calculated may cost less, which would make a limit too hopeful. The supercell has 48 atoms, and its images lie 10.4 Å apart. There, at one mean-value k-point, away from Γ, VASP relaxed 202 defect structures with PBEsol, and then, with r²SCAN, each defect's best at each charge that it held. A relaxation stops, often at its first step in the second functional, once it is predicted to gain under 4 meV more in the first or 8 meV in the second, and that gain is counted. One that runs out of steps may have up to 50 meV left. The size correction (after Kumagai and Oba) uses a static permittivity of 24.", "Aligned by the mean electrostatic potential, HSE06's valence-band top lies 0.15 eV below r²SCAN's, and its conduction-band bottom 0.03 eV above r²SCAN's, whose gap is 1.30 eV with the supercell's settings. These values leave out spin–orbit coupling, which narrows the ground state's gap by 0.03 eV. HSE06 may make the gap of a non-magnetic compound of Co far too wide, as it does that of pyrite, FeS₂, by over 1 eV, and the limits then too deep. The chemical potentials are bounded by the crystal's competing phases, calculated in our DFT code with r²SCAN at 0 K. Any lower form of its own formula is ignored.", "p-type limit: −0.25 eV, counted from the valence-band top into the gap, and so inside the band. Only with the Fermi level there would the Co vacancy (+) and interstitial Co (3+) cost nothing. By HSE06's edges that is too near the edge to tell whether p-type doping is hindered. This is in the growth that favours p-type doping most, with chemical potentials, counted from the elements at 0 K, of −1.48 eV for Hf, −0.60 eV for Co and 0.00 eV for Sb, in equilibrium with elemental Sb.", "In that growth, with the Fermi level at the valence-band top, the formation energies, in the order in which the donors would pin it, are 0.25 eV for the Co vacancy (+), 0.76 eV for interstitial Co (3+), 0.93 eV for interstitial Co (2+, spin 1/2), 1.98 eV for interstitial Hf (4+), 2.61 eV for Sb on Co (5+, spin 1/2), 1.69 eV for Co on Hf (3+, spin 1), 3.13 eV for Sb on Co (4+, spin 1), 0.85 eV for Sb on Hf (+), 1.76 eV for Co on Hf (2+, spin 3/2), 2.72 eV for interstitial Hf (3+, spin 1/2), 0.93 eV for interstitial Co (+, spin 1), 3.73 eV for interstitial Sb (4+, spin 1/2), 5.19 eV for Hf on Sb (5+), 4.46 eV for Co on Sb (4+), 2.24 eV for the Hf vacancy (2+), 4.67 eV for Hf on Sb (4+, spin 1/2), 3.79 eV for interstitial Sb (3+), 3.81 eV for Sb on Co (3+, spin 1/2), 4.38 eV for Hf on Sb (3+, spin 1), 6.27 eV for Hf on Co (4+, spin 1/2), 3.61 eV for Co on Sb (2+, spin 1), 3.72 eV for interstitial Hf (2+, spin 1), 3.95 eV for Hf on Sb (2+, spin 3/2), 1.98 eV for Co on Hf (+, spin 2), 5.96 eV for Hf on Co (3+), 2.24 eV for the Hf vacancy (+, spin 1/2), 4.70 eV for Sb on Co (2+), 6.16 eV for Hf on Co (2+, spin 1/2), 4.10 eV for Co on Sb (+, spin 3/2), 4.10 eV for Hf on Sb (+, spin 1), 5.31 eV for the Sb vacancy (+), 5.85 eV for Sb on Co (+, spin 1/2), 6.17 eV for interstitial Sb (+) and 6.37 eV for Hf on Co (+, spin 2). Where a defect costs more at a greater charge, by these energies it never takes that charge with the Fermi level in the gap. Around the Co vacancy (+), its 4 nearest Hf (at first 2.61 Å away) move about 0.05 Å inwards, and its 4 nearest Sb (at first 2.61 Å away) move by under 0.05 Å on average.", "n-type limit: −0.41 eV, counted from the conduction-band bottom into the gap, and so inside the band. Only with the Fermi level there would the Hf vacancy (4−) and Co on Sb (4−, spin 1) cost nothing. This is in the growth that favours n-type doping most, with chemical potentials, counted from the elements at 0 K, of −0.27 eV for Hf, −0.63 eV for Co and −1.18 eV for Sb, in equilibrium with solid Hf₆CoSb₂ from the Materials Project.", "In that growth, with the Fermi level at the conduction-band bottom, the formation energies, in the order in which the acceptors would pin it, are 1.63 eV for the Hf vacancy (4−), 1.63 eV for Co on Sb (4−, spin 1), 2.19 eV for Co on Sb (5−, spin 1/2), 1.45 eV for Co on Sb (3−, spin 3/2), 1.82 eV for the Hf vacancy (3−, spin 1/2), 3.48 eV for the Sb vacancy (4−, spin 1/2), 3.85 eV for Co on Hf (4−, spin 1/2), 3.04 eV for Co on Hf (3−, spin 1), 2.16 eV for Co on Sb (2−, spin 2), 2.16 eV for the Hf vacancy (2−, spin 1), 3.54 eV for the Sb vacancy (3−, spin 1), 2.80 eV for Co on Hf (2−, spin 3/2), 5.63 eV for Hf on Co (4−, spin 1/2), 1.45 eV for Hf on Sb (−), 5.28 eV for Hf on Co (3−, spin 1), 3.68 eV for the Sb vacancy (2−, spin 3/2), 2.52 eV for the Hf vacancy (−, spin 3/2), 5.16 eV for Hf on Co (2−, spin 3/2), 2.76 eV for interstitial Co (−), 2.81 eV for Co on Sb (−, spin 3/2), 3.12 eV for Co on Hf (−, spin 2), 3.67 eV for Sb on Hf (−), 4.19 eV for the Sb vacancy (−, spin 1), 5.66 eV for Hf on Co (−, spin 1) and 8.91 eV for interstitial Sb (−). Where a defect costs more at a greater charge, by these energies it never takes that charge with the Fermi level in the gap. Around the Hf vacancy (4−), its 4 nearest Co (at first 2.61 Å away) move about 0.15 Å outwards, and its 6 nearest Sb (at first 3.01 Å away) move about 0.1 Å inwards.", "The Hf vacancy (4+), the Hf vacancy (3+), the Co vacancy (3+), the Co vacancy (2+), the Sb vacancy (3+), the Sb vacancy (2+), Hf on Sb (7+), Hf on Sb (6+), Co on Sb (6+), Co on Sb (3+), Co on Sb (5+), Sb on Hf (3+) and Sb on Hf (2+) are left out, since each doesn't hold that charge here, and takes electrons from the valence band or from distant atoms. Interstitial Hf (+), interstitial Sb (2+), the Co vacancy (−), interstitial Hf (2−), interstitial Hf (−), interstitial Co (3−), interstitial Co (2−), interstitial Sb (3−), interstitial Sb (2−), Hf on Sb (3−), Hf on Sb (2−), Sb on Hf (3−), Sb on Hf (2−), Sb on Co (2−) and Sb on Co (−) are left out, since each doesn't hold that charge here, and gives electrons to the conduction band or to distant atoms. Whether a defect holds a charge was tested only in PBEsol or r²SCAN, so a state that is left out might be held with the Fermi level between r²SCAN's band edge and HSE06's. The p-type limit lies beyond r²SCAN's own band edge, so such a state could pin the Fermi level sooner. A hole or an electron in a wide orbital that is made of a band's own states is taken to move with that band's edge from r²SCAN to HSE06. The formation energies above include that change, which is 0.15 eV for the Hf vacancy (+, spin 1/2), 0.07 eV for interstitial Hf (2+, spin 1), 0.15 eV for interstitial Co (2+, spin 1/2), 0.07 eV for interstitial Sb (+), 0.15 eV for Hf on Co (4+, spin 1/2), 0.59 eV for Hf on Sb (3+, spin 1), 0.88 eV for Hf on Sb (5+), 0.15 eV for Hf on Sb (2+, spin 3/2), 0.74 eV for Hf on Sb (4+, spin 1/2), 0.03 eV for Sb on Co (3+, spin 1/2), 0.10 eV for Sb on Co (+, spin 1/2), 0.03 eV for the Sb vacancy (3−, spin 1), 0.07 eV for the Sb vacancy (4−, spin 1/2), 0.03 eV for Hf on Co (−, spin 1), 0.07 eV for Hf on Co (3−, spin 1), 0.07 eV for Hf on Co (2−, spin 3/2), 0.10 eV for Hf on Co (4−, spin 1/2) and 0.03 eV for Co on Hf (4−, spin 1/2)."]}, "run_times": {"this_property": ["Our DFT code, r²SCAN single point (3 atoms, 6×6×6 k-mesh): 4 s on 4 vCPUs (Intel Xeon).", "Our DFT code, HSE06 single point with band energies (3 atoms, 7×7×7 k-mesh, bands at 4 k-points): 31 s on 16 vCPUs (Intel Xeon).", "Our DFT code, r²SCAN single point with band energies (3 atoms, 7×7×7 k-mesh, bands at 4 k-points): 3 s on 4 vCPUs (Intel Xeon).", "Our DFT code, r²SCAN DFPT Γ-point phonons, permittivity and Born charges with their ground state (3 atoms, 7×7×7 k-mesh, further k-points of its own for the field's response): 13 s on 4 vCPUs (AMD EPYC).", "pydefect, finite-size charge corrections, 299 runs: 1 to 3 s each on 4 vCPUs, summing to 8.9 min.", "Its runs, timed or not, include those on the perfect crystal, and any on an element, but not those behind its hull of competing phases."]}}